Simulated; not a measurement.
{"series": "dissociative adsorption, as the crystal changes (reaction: SiH₂Cl₂(g) → SiH₂Cl* + Cl*; face: (001)-2×1; cover of the other sites: H; strain: that of growth on Ge; at the two atoms of one dimer (bare Ge and bare Ge))", "what_changes": "the crystal", "about": "These values are gathered from the members' own records, and the series may have further members that aren't given here. A pair of members is compared in the methods that have both. The methods disagree on it if two put it in opposite orders, each by more than any stated margin, and it's otherwise too close to tell if one is within that margin. Signs are counted likewise. A percentage is null where the mean size is within the margin. Agreement between methods doesn't show that they're right.", "quantities": [{"quantity": "the barrier from the lowest earlier minimum on the surface to the saddle, in eV", "methods_and_checks": [{"for": ["Ge"], "about": "Plane-wave PAW DFT on slabs in the DFT code, with no zero-point terms. A learned potential proposed the structures, r²SCAN+rVV10 converged them, and any other method is a single point on those. This sort of step missed our check against measurements. Against 3 measured activation energies of hydrides' and HCl's sticking on Si(001) and Ge(001), with zero-point terms added and the lowest of our mechanisms for each, r²SCAN+rVV10 was off by 0.33 eV on average (98% of their mean size), and too low in each. On the same structures the error was 0.26 eV (77%) in HSE06-D3(BJ), 0.21 eV (62%) in rev-vdW-DF2, 0.19 eV (57%) in RPBE. An apparent activation energy of sticking is only a rough measure of the saddle's energy from the gas. RPBE has no dispersion term, so can put a state that dispersion binds, as it does a large adsorbed molecule, far too high. The methods' agreement is therefore also counted without it. A value “on a cluster” is a hybrid's on the slab, corrected to the named method on a cluster that is cut from it, and so isn't independent of that hybrid's."}, {"for": ["Ge₀.₈₇₅Sn₀.₁₂₅"], "about": "Plane-wave PAW DFT on slabs in the DFT code, with no zero-point terms. A learned potential proposed the structures, r²SCAN+rVV10 converged them, and any other method is a single point on those. This sort of step missed our check against measurements. Against 3 measured activation energies of hydrides' and HCl's sticking on Si(001) and Ge(001), with zero-point terms added and the lowest of our mechanisms for each, r²SCAN+rVV10 was off by 0.33 eV on average (98% of their mean size), and too low in each. On the same structures the error was 0.26 eV (77%) in HSE06-D3(BJ), 0.21 eV (62%) in rev-vdW-DF2, 0.19 eV (57%) in RPBE. An apparent activation energy of sticking is only a rough measure of the saddle's energy from the gas. RPBE has no dispersion term, so can put a state that dispersion binds, as it does a large adsorbed molecule, far too high. The methods' agreement is therefore also counted without it."}], "members": [{"member": "Ge", "r²SCAN+rVV10": 0.31, "HSE06-D3(BJ)": 0.38, "rev-vdW-DF2": 0.46, "RPBE": 0.34, "ωB97M-V on a cluster": 0.5}, {"member": "Ge₀.₈₇₅Sn₀.₁₂₅", "r²SCAN+rVV10": 0.47, "HSE06-D3(BJ)": 0.51, "rev-vdW-DF2": 0.56, "RPBE": 0.46}], "agreement": {"margin": 0.03, "all methods but RPBE and ωB97M-V on a cluster": {"on_each_member's_sign": {"agree": 2, "disagree": 0}, "on_each_pair's_order": {"agree": 1, "disagree": 0}}, "all methods": {"on_each_member's_sign": {"agree": 2, "disagree": 0}, "on_each_pair's_order": {"agree": 1, "disagree": 0}}, "HSE06-D3(BJ) against r²SCAN+rVV10": {"on_each_member's_sign": {"agree": 2, "disagree": 0}, "on_each_pair's_order": {"agree": 1, "disagree": 0}, "mean_difference": 0.055, "mean_absolute_difference_as_percent_of_the_mean_size": 14.1, "mean_absolute_difference_in_changes_between_members_as_percent_of_their_mean_size": 18.7}, "rev-vdW-DF2 against r²SCAN+rVV10": {"on_each_member's_sign": {"agree": 2, "disagree": 0}, "on_each_pair's_order": {"agree": 1, "disagree": 0}, "mean_difference": 0.12, "mean_absolute_difference_as_percent_of_the_mean_size": 30.8, "mean_absolute_difference_in_changes_between_members_as_percent_of_their_mean_size": 37.5}, "RPBE against r²SCAN+rVV10": {"on_each_member's_sign": {"agree": 2, "disagree": 0}, "on_each_pair's_order": {"agree": 1, "disagree": 0}, "mean_difference": 0.01, "mean_absolute_difference_as_percent_of_the_mean_size": 5.1, "mean_absolute_difference_in_changes_between_members_as_percent_of_their_mean_size": 25.0}}}, {"quantity": "the largest rise on the whole way from the reactants to the products, any desorption included, in eV", "methods_and_checks": [{"for": ["Ge"], "about": "Plane-wave PAW DFT on slabs in the DFT code, with no zero-point terms. A learned potential proposed the structures, r²SCAN+rVV10 converged them, and any other method is a single point on those. This sort of step missed our check against measurements. Against 3 measured activation energies of hydrides' and HCl's sticking on Si(001) and Ge(001), with zero-point terms added and the lowest of our mechanisms for each, r²SCAN+rVV10 was off by 0.33 eV on average (98% of their mean size), and too low in each. On the same structures the error was 0.26 eV (77%) in HSE06-D3(BJ), 0.21 eV (62%) in rev-vdW-DF2, 0.19 eV (57%) in RPBE. An apparent activation energy of sticking is only a rough measure of the saddle's energy from the gas. RPBE has no dispersion term, so can put a state that dispersion binds, as it does a large adsorbed molecule, far too high. The methods' agreement is therefore also counted without it. A value “on a cluster” is a hybrid's on the slab, corrected to the named method on a cluster that is cut from it, and so isn't independent of that hybrid's."}, {"for": ["Ge₀.₈₇₅Sn₀.₁₂₅"], "about": "Plane-wave PAW DFT on slabs in the DFT code, with no zero-point terms. A learned potential proposed the structures, r²SCAN+rVV10 converged them, and any other method is a single point on those. This sort of step missed our check against measurements. Against 3 measured activation energies of hydrides' and HCl's sticking on Si(001) and Ge(001), with zero-point terms added and the lowest of our mechanisms for each, r²SCAN+rVV10 was off by 0.33 eV on average (98% of their mean size), and too low in each. On the same structures the error was 0.26 eV (77%) in HSE06-D3(BJ), 0.21 eV (62%) in rev-vdW-DF2, 0.19 eV (57%) in RPBE. An apparent activation energy of sticking is only a rough measure of the saddle's energy from the gas. RPBE has no dispersion term, so can put a state that dispersion binds, as it does a large adsorbed molecule, far too high. The methods' agreement is therefore also counted without it."}], "members": [{"member": "Ge", "r²SCAN+rVV10": 0.31, "HSE06-D3(BJ)": 0.38, "rev-vdW-DF2": 0.46, "RPBE": 0.55, "ωB97M-V on a cluster": 0.5}, {"member": "Ge₀.₈₇₅Sn₀.₁₂₅", "r²SCAN+rVV10": 0.47, "HSE06-D3(BJ)": 0.51, "rev-vdW-DF2": 0.56, "RPBE": 0.71}], "agreement": {"margin": 0.03, "all methods but RPBE and ωB97M-V on a cluster": {"on_each_member's_sign": {"agree": 2, "disagree": 0}, "on_each_pair's_order": {"agree": 1, "disagree": 0}}, "all methods": {"on_each_member's_sign": {"agree": 2, "disagree": 0}, "on_each_pair's_order": {"agree": 1, "disagree": 0}}, "HSE06-D3(BJ) against r²SCAN+rVV10": {"on_each_member's_sign": {"agree": 2, "disagree": 0}, "on_each_pair's_order": {"agree": 1, "disagree": 0}, "mean_difference": 0.055, "mean_absolute_difference_as_percent_of_the_mean_size": 14.1, "mean_absolute_difference_in_changes_between_members_as_percent_of_their_mean_size": 18.7}, "rev-vdW-DF2 against r²SCAN+rVV10": {"on_each_member's_sign": {"agree": 2, "disagree": 0}, "on_each_pair's_order": {"agree": 1, "disagree": 0}, "mean_difference": 0.12, "mean_absolute_difference_as_percent_of_the_mean_size": 30.8, "mean_absolute_difference_in_changes_between_members_as_percent_of_their_mean_size": 37.5}, "RPBE against r²SCAN+rVV10": {"on_each_member's_sign": {"agree": 2, "disagree": 0}, "on_each_pair's_order": {"agree": 1, "disagree": 0}, "mean_difference": 0.24, "mean_absolute_difference_as_percent_of_the_mean_size": 61.5, "mean_absolute_difference_in_changes_between_members_as_percent_of_their_mean_size": 0.0}}}, {"quantity": "the saddle's energy from the gas, in eV", "methods_and_checks": [{"for": ["Ge"], "about": "Plane-wave PAW DFT on slabs in the DFT code, with no zero-point terms. A learned potential proposed the structures, r²SCAN+rVV10 converged them, and any other method is a single point on those. This sort of step missed our check against measurements. Against 3 measured activation energies of hydrides' and HCl's sticking on Si(001) and Ge(001), with zero-point terms added and the lowest of our mechanisms for each, r²SCAN+rVV10 was off by 0.33 eV on average (98% of their mean size), and too low in each. On the same structures the error was 0.26 eV (77%) in HSE06-D3(BJ), 0.21 eV (62%) in rev-vdW-DF2, 0.19 eV (57%) in RPBE. An apparent activation energy of sticking is only a rough measure of the saddle's energy from the gas. RPBE has no dispersion term, so can put a state that dispersion binds, as it does a large adsorbed molecule, far too high. The methods' agreement is therefore also counted without it. A value “on a cluster” is a hybrid's on the slab, corrected to the named method on a cluster that is cut from it, and so isn't independent of that hybrid's."}, {"for": ["Ge₀.₈₇₅Sn₀.₁₂₅"], "about": "Plane-wave PAW DFT on slabs in the DFT code, with no zero-point terms. A learned potential proposed the structures, r²SCAN+rVV10 converged them, and any other method is a single point on those. This sort of step missed our check against measurements. Against 3 measured activation energies of hydrides' and HCl's sticking on Si(001) and Ge(001), with zero-point terms added and the lowest of our mechanisms for each, r²SCAN+rVV10 was off by 0.33 eV on average (98% of their mean size), and too low in each. On the same structures the error was 0.26 eV (77%) in HSE06-D3(BJ), 0.21 eV (62%) in rev-vdW-DF2, 0.19 eV (57%) in RPBE. An apparent activation energy of sticking is only a rough measure of the saddle's energy from the gas. RPBE has no dispersion term, so can put a state that dispersion binds, as it does a large adsorbed molecule, far too high. The methods' agreement is therefore also counted without it."}], "members": [{"member": "Ge", "r²SCAN+rVV10": -0.1, "HSE06-D3(BJ)": -0.2, "rev-vdW-DF2": 0.06, "RPBE": 0.55, "ωB97M-V on a cluster": -0.06}, {"member": "Ge₀.₈₇₅Sn₀.₁₂₅", "r²SCAN+rVV10": 0.02, "HSE06-D3(BJ)": -0.1, "rev-vdW-DF2": 0.15, "RPBE": 0.71}], "agreement": {"margin": 0.03, "all methods but RPBE and ωB97M-V on a cluster": {"on_each_member's_sign": {"agree": 0, "disagree": 2}, "on_each_pair's_order": {"agree": 1, "disagree": 0}}, "all methods": {"on_each_member's_sign": {"agree": 0, "disagree": 2}, "on_each_pair's_order": {"agree": 1, "disagree": 0}}, "HSE06-D3(BJ) against r²SCAN+rVV10": {"on_each_member's_sign": {"agree": 1, "disagree": 0, "too_close_to_tell": 1}, "on_each_pair's_order": {"agree": 1, "disagree": 0}, "mean_difference": -0.11, "mean_absolute_difference_as_percent_of_the_mean_size": 183.3, "mean_absolute_difference_in_changes_between_members_as_percent_of_their_mean_size": 16.7}, "rev-vdW-DF2 against r²SCAN+rVV10": {"on_each_member's_sign": {"agree": 0, "disagree": 1, "too_close_to_tell": 1}, "on_each_pair's_order": {"agree": 1, "disagree": 0}, "mean_difference": 0.145, "mean_absolute_difference_as_percent_of_the_mean_size": 241.7, "mean_absolute_difference_in_changes_between_members_as_percent_of_their_mean_size": 25.0}, "RPBE against r²SCAN+rVV10": {"on_each_member's_sign": {"agree": 0, "disagree": 1, "too_close_to_tell": 1}, "on_each_pair's_order": {"agree": 1, "disagree": 0}, "mean_difference": 0.67, "mean_absolute_difference_as_percent_of_the_mean_size": 1116.7, "mean_absolute_difference_in_changes_between_members_as_percent_of_their_mean_size": 33.3}}}, {"quantity": "the adsorption energy, in eV", "methods_and_checks": [{"for": ["Ge"], "about": "Plane-wave PAW DFT on slabs in the DFT code, with no zero-point terms. A learned potential proposed the structures, r²SCAN+rVV10 converged them, and any other method is a single point on those. This sort of step missed our check against measurements. Against 3 measured activation energies of hydrides' and HCl's sticking on Si(001) and Ge(001), with zero-point terms added and the lowest of our mechanisms for each, r²SCAN+rVV10 was off by 0.33 eV on average (98% of their mean size), and too low in each. On the same structures the error was 0.26 eV (77%) in HSE06-D3(BJ), 0.21 eV (62%) in rev-vdW-DF2, 0.19 eV (57%) in RPBE. An apparent activation energy of sticking is only a rough measure of the saddle's energy from the gas. RPBE has no dispersion term, so can put a state that dispersion binds, as it does a large adsorbed molecule, far too high. The methods' agreement is therefore also counted without it. A value “on a cluster” is a hybrid's on the slab, corrected to the named method on a cluster that is cut from it, and so isn't independent of that hybrid's."}, {"for": ["Ge₀.₈₇₅Sn₀.₁₂₅"], "about": "Plane-wave PAW DFT on slabs in the DFT code, with no zero-point terms. A learned potential proposed the structures, r²SCAN+rVV10 converged them, and any other method is a single point on those. This sort of step missed our check against measurements. Against 3 measured activation energies of hydrides' and HCl's sticking on Si(001) and Ge(001), with zero-point terms added and the lowest of our mechanisms for each, r²SCAN+rVV10 was off by 0.33 eV on average (98% of their mean size), and too low in each. On the same structures the error was 0.26 eV (77%) in HSE06-D3(BJ), 0.21 eV (62%) in rev-vdW-DF2, 0.19 eV (57%) in RPBE. An apparent activation energy of sticking is only a rough measure of the saddle's energy from the gas. RPBE has no dispersion term, so can put a state that dispersion binds, as it does a large adsorbed molecule, far too high. The methods' agreement is therefore also counted without it."}], "members": [{"member": "Ge", "r²SCAN+rVV10": -0.41, "HSE06-D3(BJ)": -0.58, "rev-vdW-DF2": -0.4, "RPBE": 0.22, "ωB97M-V on a cluster": -0.57}, {"member": "Ge₀.₈₇₅Sn₀.₁₂₅", "r²SCAN+rVV10": -0.44, "HSE06-D3(BJ)": -0.61, "rev-vdW-DF2": -0.41, "RPBE": 0.25}], "agreement": {"margin": 0.03, "all methods but RPBE and ωB97M-V on a cluster": {"on_each_member's_sign": {"agree": 2, "disagree": 0}, "on_each_pair's_order": {"agree": 0, "disagree": 0, "too_close_to_tell": 1}}, "all methods": {"on_each_member's_sign": {"agree": 0, "disagree": 2}, "on_each_pair's_order": {"agree": 0, "disagree": 0, "too_close_to_tell": 1}}, "HSE06-D3(BJ) against r²SCAN+rVV10": {"on_each_member's_sign": {"agree": 2, "disagree": 0}, "on_each_pair's_order": {"agree": 0, "disagree": 0, "too_close_to_tell": 1}, "mean_difference": -0.17, "mean_absolute_difference_as_percent_of_the_mean_size": 40.0, "mean_absolute_difference_in_changes_between_members_as_percent_of_their_mean_size": 0.0}, "rev-vdW-DF2 against r²SCAN+rVV10": {"on_each_member's_sign": {"agree": 2, "disagree": 0}, "on_each_pair's_order": {"agree": 0, "disagree": 0, "too_close_to_tell": 1}, "mean_difference": 0.02, "mean_absolute_difference_as_percent_of_the_mean_size": 4.7, "mean_absolute_difference_in_changes_between_members_as_percent_of_their_mean_size": 66.7}, "RPBE against r²SCAN+rVV10": {"on_each_member's_sign": {"agree": 0, "disagree": 2}, "on_each_pair's_order": {"agree": 0, "disagree": 0, "too_close_to_tell": 1}, "mean_difference": 0.66, "mean_absolute_difference_as_percent_of_the_mean_size": 155.3, "mean_absolute_difference_in_changes_between_members_as_percent_of_their_mean_size": 200.0}}}, {"quantity": "the reaction energy, in eV", "methods_and_checks": [{"for": ["Ge"], "about": "Plane-wave PAW DFT on slabs in the DFT code, with no zero-point terms. A learned potential proposed the structures, r²SCAN+rVV10 converged them, and any other method is a single point on those. This sort of step missed our check against measurements. Against 3 measured activation energies of hydrides' and HCl's sticking on Si(001) and Ge(001), with zero-point terms added and the lowest of our mechanisms for each, r²SCAN+rVV10 was off by 0.33 eV on average (98% of their mean size), and too low in each. On the same structures the error was 0.26 eV (77%) in HSE06-D3(BJ), 0.21 eV (62%) in rev-vdW-DF2, 0.19 eV (57%) in RPBE. An apparent activation energy of sticking is only a rough measure of the saddle's energy from the gas. RPBE has no dispersion term, so can put a state that dispersion binds, as it does a large adsorbed molecule, far too high. The methods' agreement is therefore also counted without it. A value “on a cluster” is a hybrid's on the slab, corrected to the named method on a cluster that is cut from it, and so isn't independent of that hybrid's."}, {"for": ["Ge₀.₈₇₅Sn₀.₁₂₅"], "about": "Plane-wave PAW DFT on slabs in the DFT code, with no zero-point terms. A learned potential proposed the structures, r²SCAN+rVV10 converged them, and any other method is a single point on those. This sort of step missed our check against measurements. Against 3 measured activation energies of hydrides' and HCl's sticking on Si(001) and Ge(001), with zero-point terms added and the lowest of our mechanisms for each, r²SCAN+rVV10 was off by 0.33 eV on average (98% of their mean size), and too low in each. On the same structures the error was 0.26 eV (77%) in HSE06-D3(BJ), 0.21 eV (62%) in rev-vdW-DF2, 0.19 eV (57%) in RPBE. An apparent activation energy of sticking is only a rough measure of the saddle's energy from the gas. RPBE has no dispersion term, so can put a state that dispersion binds, as it does a large adsorbed molecule, far too high. The methods' agreement is therefore also counted without it."}], "members": [{"member": "Ge", "r²SCAN+rVV10": -1.6, "HSE06-D3(BJ)": -1.78, "rev-vdW-DF2": -1.28, "RPBE": -0.76, "ωB97M-V on a cluster": -1.69}, {"member": "Ge₀.₈₇₅Sn₀.₁₂₅", "r²SCAN+rVV10": -1.56, "HSE06-D3(BJ)": -1.75, "rev-vdW-DF2": -1.21, "RPBE": -0.62}], "agreement": {"margin": 0.03, "all methods but RPBE and ωB97M-V on a cluster": {"on_each_member's_sign": {"agree": 2, "disagree": 0}, "on_each_pair's_order": {"agree": 0, "disagree": 0, "too_close_to_tell": 1}}, "all methods": {"on_each_member's_sign": {"agree": 2, "disagree": 0}, "on_each_pair's_order": {"agree": 0, "disagree": 0, "too_close_to_tell": 1}}, "HSE06-D3(BJ) against r²SCAN+rVV10": {"on_each_member's_sign": {"agree": 2, "disagree": 0}, "on_each_pair's_order": {"agree": 0, "disagree": 0, "too_close_to_tell": 1}, "mean_difference": -0.185, "mean_absolute_difference_as_percent_of_the_mean_size": 11.7, "mean_absolute_difference_in_changes_between_members_as_percent_of_their_mean_size": 25.0}, "rev-vdW-DF2 against r²SCAN+rVV10": {"on_each_member's_sign": {"agree": 2, "disagree": 0}, "on_each_pair's_order": {"agree": 1, "disagree": 0}, "mean_difference": 0.335, "mean_absolute_difference_as_percent_of_the_mean_size": 21.2, "mean_absolute_difference_in_changes_between_members_as_percent_of_their_mean_size": 75.0}, "RPBE against r²SCAN+rVV10": {"on_each_member's_sign": {"agree": 2, "disagree": 0}, "on_each_pair's_order": {"agree": 1, "disagree": 0}, "mean_difference": 0.89, "mean_absolute_difference_as_percent_of_the_mean_size": 56.3, "mean_absolute_difference_in_changes_between_members_as_percent_of_their_mean_size": 250.0}}}]}